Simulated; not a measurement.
{"formula": "Sr2Bi2O2Se3", "space_group": "C2/m", "property": "point defect", "of": {"defect": "Pb on Bi's site"}, "method": {"name": "r²SCAN supercell at one k-point, searched from several starting structures in PBEsol, relaxed in VASP, given its energies by single points in our DFT code, corrected for its size, and set against HSE06's band edges", "program": "VASP 6.6.1 for the supercells' structures, with our DFT code for their energies, our DFT code for the band edges and the permittivity, and pydefect 0.10.1 for the correction", "known_error": "Twenty-four acceptors' levels were 0.26 eV from measured ones on average, and mostly too deep; formation energies were 0.5 eV off for Schottky and Frenkel pairs, nearly all in halides, and a like calculation of neutral oxygen vacancies was 0.8 eV off. All those tests but the oxygen vacancies' had VASP's energies for the supercells, and not our DFT code's. The cells weren't relaxed again in our DFT code, which would usually change the energies only slightly."}, "notes": ["Charges from +1 to −1 were calculated, in a supercell of 54 atoms whose images lie 10.2 Å apart. There, at one mean-value k-point, away from Γ, VASP relaxed nine defect structures with PBEsol, and then, with r²SCAN, the best at each charge that the defect held. A relaxation stops, often at its first step in the second functional, once it is predicted to gain under 4 meV more in the first or 8 meV in the second, and that gain is counted. One that runs out of steps may have up to 50 meV left. The size correction (after Kumagai and Oba) uses a static permittivity of 12 to 83 by axis.", "Spin–orbit coupling is left out, and could move a level in the 6p shell of Pb by half an eV or more, though hardly one in its 6s shell.", "Only the nearest neighbours are listed, so longer bonds may be left out.", "The remaining notes are on the crystal's structure and ground state.", "Without spin–orbit coupling, the gap in r²SCAN of a compound of Pb, Bi or Po can be far wider than the real one, as it is in PbTe and Bi₂Te₃.", "With spin–orbit coupling a gap in r²SCAN is usually too narrow, so it needn't be nearer the real one than the gap without."], "caution": "Some of these results are doubtful; see the notes after them.", "values": {"host_band_gap_eV": 1.69, "stable_charges": [0, -1], "transition_levels": [{"charges": "0/-1", "above_valence_band_eV": 0.01, "below_conduction_band_eV": 1.68, "kind": "shallow acceptor"}], "formation_energy_with_fermi_level_at_valence_band_top_eV": {"0": 0.65, "-1": 0.65}, "formation_energy_with_fermi_level_in_mid_gap_eV": -0.19, "growth_for_these_energies": {"favours_the_defect": "most", "chemical_potentials_from_elements_at_0_K_eV": {"Pb": -0.84, "Bi": -0.75}, "in_equilibrium_with": ["solid PbSe from the Materials Project", "solid Sr₂Bi₂O₅ from the Materials Project", "solid SrSeO₃ from the Materials Project", "solid SrPbSe₂ from Alexandria"]}}, "structure": {"cell": {"a": 13.566, "b": 4.101, "c": 9.581, "beta": 123.17}, "sites": [["Sr", "4i", 0.1069, 0, 0.3977], ["Bi", "4i", 0.3086, 0, 0.8624], ["O", "4i", 0.3126, 0, 0.6479], ["Se", "2a", 0, 0, 0], ["Se", "4i", 0.3714, 0, 0.2858]], "relaxed_in": "r²SCAN", "starting_structure": "a measured one from the Crystallography Open Database"}, "ground_state": {"method": "r²SCAN", "program": "our DFT code", "energy_above_hull_meV_per_atom": 0, "magnetic_order": "none"}, "notes_on_the_results": {"notes": ["Aligned by the mean electrostatic potential, HSE06's valence-band top lies 0.18 eV below r²SCAN's, and its conduction-band bottom 0.03 eV above r²SCAN's, whose gap is 1.48 eV with the supercell's settings. These values leave out spin–orbit coupling, which narrows the ground state's gap by 0.45 eV. Unless it is said below, a deep level stays put while those edges move, so its depth changes by that edge's shift.", "The formation energies and levels are from single points in our DFT code with r²SCAN, at the same k-point, on the structures that VASP relaxed: the perfect cell's and the defect's at charges of +1, 0 and −1. The elements' energies are our DFT code's too, as the chemical potentials are. The structures, the spins, the orbitals that decide which states count and the band masses are VASP's. So are r²SCAN's own gap and band edges above.", "The level (0/−1) is shallow: no deeper state of its hole was found by a search that began in PBEsol, and a hydrogen-like model with a calculated band mass of 0.46 free-electron masses binds it by under 0.01 eV.", "At a charge of −1, it has 1 O at 2.20 Å and 4 Se at 3.02 to 3.08 Å, where Bi had 1 O at 2.08 Å and 4 Se at 2.90 to 2.99 Å.", "With the Fermi level at the valence-band top, the formation energy is 1.05 eV at a charge of +1. By these runs that charge is never stable, and in a larger cell the defect may not keep it.", "O₂ is taken as no richer than at 1000 K and 1 bar, and all else is at 0 K. With the Fermi level less than 1.04 eV below the conduction-band bottom its energy is below zero, so it would form until it had pushed the Fermi level back.", "The remaining notes are on the crystal's structure and ground state.", "The crystal's relaxation began in space group P2_1/c with 18 atoms in the primitive cell, and ended within 0.03 Å of the higher symmetry of space group C2/m."]}, "run_times": {"this_property": ["Our DFT code, r²SCAN single point, 5 runs: from 8 s (9 atoms, 48 k-points) to 2.4 min (54 atoms, 1 k-point, spin-polarised) on 4 vCPUs, summing to 6.2 min.", "Our DFT code, HSE06 single point with band energies (9 atoms, 81 k-points, bands at 5 k-points): 2.6 min on 16 vCPUs (AMD EPYC).", "Our DFT code, r²SCAN single point with band energies (9 atoms, 108 k-points, bands at 4 k-points): 24 s on 4 vCPUs (AMD EPYC).", "Our DFT code, r²SCAN DFPT Γ-point phonons, permittivity and Born charges with their ground state (9 atoms, 81 k-points, 375-point k-mesh for the density and further k-points of its own for the field's response): 1.9 min on 16 vCPUs (AMD EPYC).", "pydefect, finite-size charge corrections, 8 runs: 2 to 3 s each on 4 vCPUs (AMD EPYC), summing to 18 s.", "Its runs, timed or not, include those on the perfect crystal, and any on an element, but not those behind its hull of competing phases."]}}